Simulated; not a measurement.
{"formula": "Cs2SnSb2S6", "space_group": "P-3", "property": "relaxed structure and formation energy", "method": {"name": "r²SCAN+rVV10", "program": "dft"}, "notes": ["The values with spin–orbit coupling rest on a further run, with no atom moved. All the others leave it out.", "The hull is built from a list of measured and predicted phases of these elements, in the same method. Most of those were relaxed by a learned potential and then loosely by DFT, which in a few left the potential's cell as it was.", "Our list of phases has no other structure of this formula, so none was compared.", "The gap in r²SCAN+rVV10 is typically 20 to 30% too narrow, by our tests."], "values": {"formation_energy_eV_per_atom": -0.809, "energy_above_hull_meV_per_atom": 0, "cohesive_energy_eV_per_atom": 3.45, "band_gap_eV": 1.49, "gap_is_direct": false, "least_direct_gap_eV": 1.64, "density_g_per_cm3": 4.12, "volume_Å3_per_atom": 30.06, "magnetic_order": "none", "formation_energy_with_spin_orbit_eV_per_atom": -0.804, "band_gap_with_spin_orbit_eV": 1.49, "least_direct_gap_with_spin_orbit_eV": 1.64, "dimensions_of_bonding": 3, "is_polar": false, "nearest_neighbours_Å": {"Sb–S": 2.44, "Sn–S": 2.58, "Cs–S": 3.57}, "neighbours": {"Cs": "9 S (3 at 3.57, 3 at 3.60 and 3 at 4.17 Å) and 1 Sb at 3.68 Å", "Sn": "6 S at 2.58 Å [SnS₆ octahedron, angles 84 to 96°]", "Sb": "3 S at 2.44 Å [SbS₃ trigonal pyramid]", "S": "1 Sb at 2.44 Å, 1 Sn at 2.58 Å (Sb–S–Sn 107°) and 3 Cs (1 at 3.57, 1 at 3.60 and 1 at 4.17 Å)"}, "lowest_mixture_of_other_formulas": [{"formula": "Cs2Sn3Sb2S10", "space_group": "P2_1/c", "share_of_atoms": 0.515, "formation_energy_eV_per_atom": -0.709, "structure_is_from": "the Materials Project"}, {"formula": "CsSbS2", "space_group": "P-1", "share_of_atoms": 0.485, "formation_energy_eV_per_atom": -0.896, "structure_is_by_analogy": true}], "energy_above_that_mixture_meV_per_atom": -9}, "structure": {"cell": {"a": 6.945, "c": 7.915}, "sites": [["Cs", "2d", "1/3", "2/3", 0.4212], ["Sn", "1a", 0, 0, 0], ["Sb", "2d", "1/3", "2/3", 0.9563], ["S", "6g", 0.116, 0.3271, 0.7937]], "relaxed_in": "r²SCAN+rVV10", "before_relaxation": {"source": "a calculated one, made by putting other elements into a structure from the Materials Project or the Crystallography Open Database and relaxing it with the learned potential PET-OMat", "space_group": "P-3", "cell": {"a": 7.021, "c": 8.09}, "sites": [["Cs", "2d", "1/3", "2/3", 0.4302], ["Sn", "1a", 0, 0, 0], ["Sb", "2d", "1/3", "2/3", 0.9664], ["S", "6g", 0.0932, 0.3304, 0.803]]}}, "notes_on_the_results": {"notes": ["DFT reaches this structure both by itself and after a learned potential has taken the relaxation's first steps. No distortion of lower symmetry was looked for, except any that an order of spins or orbitals brings, so the crystal may be unstable against one.", "Through its 6 S, Sn shares corners with 6 Sb. Through its 3 S, Sb shares corners with 3 Sn. That count leaves out Cs.", "The formation energy is relative to bcc Cs, grey Sn, rhombohedral Sb and orthorhombic S₈.", "The CsSbS₂ in the mixture lies 4 meV per atom below a measured form, which is in space group P2_1/c (COD 1530125).", "The relaxed crystal is itself among the listed phases, one from Alexandria.", "No moments survive from a start with parallel spins.", "The band gap is indirect, from a point near k = (0.17, 0, 0.47) to Γ. The least direct gap lies at Γ. Here k is in the reciprocal axes of the conventional cell."], "on_the_method": {"known_error": "On compounds with a large volume per atom in our tests, it missed measured formation enthalpies by 0.06 eV per atom and volumes by 1.7% on average. Its competing phases and elements may have used any of our builds. Put on one zero, their energies agreed within 0.13 meV per atom in nine of ten, but about one magnetic run in fifty ended in another state."}}, "run_times": {"relaxation_and_ground_state": ["r²SCAN+rVV10 single point, 4 runs (11 atoms): from 8 s (18 k-points) to 16 s (135 k-points) on 4 vCPUs (Intel Xeon), summing to 48 s.", "r²SCAN+rVV10 relaxation, 2 runs (11 atoms): 10 s (18 k-points, 5 steps) and 14 s (36 k-points, 6 steps) on 4 vCPUs (Intel Xeon 6975P-C).", "r²SCAN+rVV10 single point with band energies, 2 runs (11 atoms, 36 k-points): 26 s (bands at 18 k-points) and 29 s (bands at 49 k-points) on 4 vCPUs.", "r²SCAN+rVV10+SOC single point with band energies (11 atoms, 18 k-points, bands at 10 k-points): 11 s on 4 vCPUs (Intel Xeon 6975P-C).", "Together these used 9.2 vCPU-minutes."]}}